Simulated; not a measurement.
{"formula": "Cs3NiCl5", "space_group": "P-1", "property": "electric field gradients and quadrupole couplings", "method": {"name": "r²SCAN+U+rVV10 (U = 2.4 eV on Ni)", "program": "our DFT code", "known_error": "In our tests on 74 crystals, none a known magnet or with a U, 83 quadrupole couplings lay typically 10% from the measured ones, but small ones can be far off, and in four salts with nearly degenerate d orbitals Fe's Mössbauer splittings were mostly 1.6 to 3 times too large."}, "notes": ["The gradients are for atoms at rest. Vzz is the tensor's principal value of largest size. A coupling is the size of eQVzz/h, for the isotope's tabulated quadrupole moment Q (Stone, IAEA, INDC(NDS)-0833, 2021). A site's number counts its element's sites in the structure's order.", "The gradient at Ni is less sure than the known error says. In our repeats of gradients over 0.3 × 10²¹ V/m² that passed our other checks, our DFT code's and VASP's sizes differed by over a quarter at 17 of 48 sites of Ni and 12 of 44 of Ir, against 4% of all others.", "The gradients are those of the magnetic state, whose order, uneven filling of the orbitals or slight distortion can give a site a gradient or an asymmetry that the structure's symmetry forbids. Where it makes a site's atoms differ, the largest is given. An NQR line leaves out the hyperfine field of that order, which would split it.", "The remaining notes are on the crystal's structure and ground state.", "In our tests on five chlorides and bromides, the gap in r²SCAN with a U was up to 1.5 eV too narrow.", "r²SCAN+U+rVV10 can choose the wrong magnetic order, or give one to a crystal that really has none."], "caution": "The crystal's structure or ground state is in some doubt; see the notes after the results.", "structure": {"cell": {"a": 9.071, "b": 9.077, "c": 9.595, "alpha": 62.69, "beta": 61.83, "gamma": 89.97}, "sites": [["Cs", "2i", 0.1542, 0.6522, 0.017], ["Cs", "2i", 0.2446, 0.2502, 0.5], ["Cs", "2i", 0.3294, 0.1531, 0.0155], ["Ni", "2i", 0.276, 0.7513, 0.4997], ["Cl", "1a", 0, 0, 0], ["Cl", "1e", 0.5, 0.5, 0], ["Cl", "2i", 0.0347, 0.8028, 0.6763], ["Cl", "2i", 0.2106, 0.6974, 0.3246], ["Cl", "2i", 0.2982, 0.5039, 0.6948], ["Cl", "2i", 0.4943, 0.9977, 0.3042]], "relaxed_in": "r²SCAN+U+rVV10 (U = 2.4 eV on Ni)", "starting_structure": "a measured one from the Crystallography Open Database"}, "values": {"sites": {"Cs1": {"Vzz_1e21_V_per_m2": -7.0, "asymmetry": 0.42, "isotope": "133Cs", "quadrupole_coupling_size_MHz": 0.581, "highest_NQR_line_MHz": 0.122}, "Cs2": {"Vzz_1e21_V_per_m2": -3.52, "asymmetry": 0.63, "isotope": "133Cs", "quadrupole_coupling_size_MHz": 0.292, "highest_NQR_line_MHz": 0.06}, "Cs3": {"Vzz_1e21_V_per_m2": -7.07, "asymmetry": 0.38, "isotope": "133Cs", "quadrupole_coupling_size_MHz": 0.587, "highest_NQR_line_MHz": 0.124}, "Ni": {"Vzz_1e21_V_per_m2": 4.87, "asymmetry": 0.24, "isotope": "61Ni", "quadrupole_coupling_size_MHz": 19.1, "highest_NQR_line_MHz": 9.63}, "Cl1": {"Vzz_1e21_V_per_m2": 0.84, "asymmetry": 0.17, "Vzz_axis": "at 80° to its shortest bond (to Cs)", "isotope": "35Cl", "quadrupole_coupling_size_MHz": 1.65, "highest_NQR_line_MHz": 0.829}, "Cl2": {"Vzz_1e21_V_per_m2": 0.84, "asymmetry": 0.2, "Vzz_axis": "at 78° to its shortest bond (to Cs)", "isotope": "35Cl", "quadrupole_coupling_size_MHz": 1.66, "highest_NQR_line_MHz": 0.835}, "Cl3": {"Vzz_1e21_V_per_m2": 10.3, "asymmetry": 0.09, "Vzz_axis": "towards a neighbouring Ni", "isotope": "35Cl", "quadrupole_coupling_size_MHz": 20.4, "highest_NQR_line_MHz": 10.2}, "Cl4": {"Vzz_1e21_V_per_m2": 10.3, "asymmetry": 0.09, "Vzz_axis": "towards a neighbouring Ni", "isotope": "35Cl", "quadrupole_coupling_size_MHz": 20.4, "highest_NQR_line_MHz": 10.2}, "Cl5": {"Vzz_1e21_V_per_m2": 8.09, "asymmetry": 0.14, "Vzz_axis": "towards a neighbouring Ni", "isotope": "35Cl", "quadrupole_coupling_size_MHz": 16.0, "highest_NQR_line_MHz": 8.01}, "Cl6": {"Vzz_1e21_V_per_m2": 7.9, "asymmetry": 0.15, "Vzz_axis": "towards a neighbouring Ni", "isotope": "35Cl", "quadrupole_coupling_size_MHz": 15.6, "highest_NQR_line_MHz": 7.83}}}, "ground_state": {"method": "r²SCAN+U+rVV10", "program": "our DFT code", "energy_above_hull_meV_per_atom": 49, "magnetic_order": "antiferromagnetic", "kind_of_order_is_decided_in_this_method": false}, "notes_on_the_results": {"notes": ["By Löwdin's projections, Cl3's p orbital along the axis of Vzz holds 1.75 electrons, and the two across it 1.88 each on average; Cl4's p orbital along the axis of Vzz holds 1.75 electrons, and the two across it 1.88 each on average; Cl5's p orbital along the axis of Vzz holds 1.77 electrons, and the two across it 1.87 each on average. These counts move charge from anions to cations, so they compare only between sites with like neighbours, and to about 0.03 electron. In our tests an imbalance of under 0.2 electron followed the gradient poorly.", "The remaining notes are on the crystal's structure and ground state.", "The crystal's structure is within 0.1 Å of space group C2/c.", "The crystal's relaxation began in space group I4/mcm with 18 atoms in the primitive cell, and didn't keep that symmetry.", "The magnetic order is undecided, since the lowest states are too close to rank with confidence.", "The gap depends on the order: in r²SCAN+U+rVV10 and on the same k-points, another state, with a net moment of 2.0 μB per formula unit, has a gap that is 0.07 eV narrower."]}, "run_times": {"this_property": ["Our DFT code, r²SCAN+U+rVV10 single point with electric field gradients (36 atoms, 32 k-points, spin-polarised): 6.4 min on 16 vCPUs (AMD EPYC).", "Our DFT code, r²SCAN+U+rVV10 single point (36 atoms, 32 k-points, spin-polarised): 8.4 min on 16 vCPUs (AMD EPYC).", "Together these used 4.0 vCPU-hours."]}}